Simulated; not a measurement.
{"formula": "BaCr4Sb2O12", "space_group": "I4/m", "property": "relaxed structure and formation energy", "method": {"name": "r²SCAN+U (U = 1 eV on Cr)", "program": "dft", "known_error": "On oxides and halides with a U in our tests, it missed measured formation enthalpies by 0.03 eV per atom and volumes by 1% on average. Its competing phases and elements may have used any of our builds. Put on one zero, their energies agreed within 0.13 meV per atom in nine of ten, but about one magnetic run in fifty ended in another state."}, "notes": ["A learned potential took the relaxation's first steps, and DFT finished it. No distortion of lower symmetry was looked for, except any that an order of spins or orbitals brings, so the crystal may be unstable against one.", "The values with spin–orbit coupling rest on a further run, with no atom moved and the spins started along c. All the others leave it out.", "The hull is built from a list of measured and predicted phases of these elements, in the same method. Most of those were relaxed by a learned potential and then loosely by DFT, which in a few left the potential's cell as it was.", "The energies of the metals with a U, and of O₂, F₂ and Cl₂, each have a shift that is fitted to measured formation enthalpies.", "A label such as O1 counts that element's sites, in the structure's order.", "The formation energy is relative to bcc Ba, Cr's fitted energy, rhombohedral Sb and O₂'s fitted energy.", "Our list of phases has no other structure of this formula, so none was compared.", "Its gap is called direct or indirect in the zone of the magnetic cell, which is twice as large as the crystal's primitive cell and folds its bands.", "In our tests on oxides, the gap in r²SCAN with a U missed measured ones by 0.5 eV on average, and was about as often too wide as too narrow.", "r²SCAN+U can choose the wrong magnetic order, or give one to a crystal that really has none."], "caution": "Some of these results are doubtful; see the notes after them.", "structure": {"cell": {"a": 10.101, "c": 9.059}, "sites": [["Ba", "4e", 0, 0, 0.2191], ["Cr", "16i", 0.1506, 0.3322, 0.1654], ["Sb", "8h", 0.1643, 0.6482, 0], ["O", "8h", 0.1528, 0.1969, 0], ["O", "8h", 0.1608, 0.4562, 0], ["O", "16i", 0.0424, 0.6681, 0.1682], ["O", "16i", 0.1529, 0.2014, 0.3345]], "relaxed_in": "r²SCAN+U (U = 1 eV on Cr)", "before_relaxation": {"source": "a guess, made by putting other elements into another crystal's structure, and relaxing or resizing it with learned potentials", "space_group": "I4/m", "cell": {"a": 10.1, "c": 9.048}, "sites": [["Ba", "4e", 0, 0, 0.2198], ["Cr", "16i", 0.1507, 0.3323, 0.1659], ["Sb", "8h", 0.1648, 0.6484, 0], ["O", "8h", 0.1529, 0.198, 0], ["O", "8h", 0.1612, 0.4558, 0], ["O", "16i", 0.0424, 0.6695, 0.1681], ["O", "16i", 0.153, 0.2013, 0.3347]]}}, "values": {"formation_energy_eV_per_atom": -2.302, "energy_above_hull_meV_per_atom": 0, "band_gap_eV": 3.22, "gap_is_direct": false, "least_direct_gap_eV": 3.29, "density_g_per_cm3": 5.61, "volume_Å3_per_atom": 12.16, "magnetic_order": "antiferromagnetic", "kind_of_order_is_decided_in_this_method": true, "net_moment_μB_per_formula_unit": 0.0, "formation_energy_with_spin_orbit_eV_per_atom": -2.298, "band_gap_with_spin_orbit_eV": 3.22, "dimensions_of_bonding": 3, "is_polar": false, "nearest_neighbours_Å": {"Sb–O": 1.94, "Cr–O": 1.95, "Ba–O": 2.76}, "neighbours": {"Ba": "8 O (4 at 2.76 and 4 at 3.21 Å) [4 more O at 3.41 Å]", "Cr": "6 O at 1.95 to 2.03 Å [CrO₆ octahedron, angles 81 to 100°]", "Sb": "6 O at 1.94 to 2.04 Å [SbO₆ octahedron, angles 81 to 101°]", "O1": "2 Cr at 2.03 Å, 1 Sb at 2.04 Å and 2 Ba at 3.21 Å", "O2": "1 Sb at 1.94 Å and 2 Cr at 1.96 Å", "O3": "2 Cr at 1.95 and 1.98 Å and 1 Sb at 1.97 Å", "O4": "2 Cr at 2.01 and 2.02 Å, 1 Sb at 2.02 Å and 1 Ba at 2.76 Å"}, "shortest_distances_of_other_pairs_Å": {"Cr–Cr": 3.0, "Cr–Sb": 3.03, "Ba–Cr": 3.72, "Ba–Ba": 3.97}, "lowest_mixture_of_other_formulas": [{"formula": "Cr2O3", "space_group": "R-3c", "share_of_atoms": 0.526, "formation_energy_eV_per_atom": -2.375, "structure_is_from": "the Materials Project"}, {"formula": "BaSb2O6", "space_group": "P-31m", "share_of_atoms": 0.474, "formation_energy_eV_per_atom": -2.174, "structure_is_from": "the Materials Project"}], "energy_above_that_mixture_meV_per_atom": -23}, "notes_on_the_results": {"notes": ["In a separate calculation of its elastic constants at 0 K, a strain lowered the structure's energy, so it came out mechanically unstable. These values are for it undistorted.", "Through its 8 O, Ba shares a face with 1 Ba, edges with 4 Cr, and corners with 8 Cr and 8 Sb. Through its 6 O, Cr shares edges with 1 Ba, 2 Cr and 2 Sb, and corners with 2 Ba, 2 Cr (Cr–O–Cr 131°) and 2 Sb. Through its 6 O, Sb shares edges with 4 Cr, and corners with 4 Ba and 4 Cr.", "The relaxed crystal is itself among the listed phases, one built by analogy with a form of BaAl₄Sb₂O₁₂.", "In rougher runs, whose k-points may differ, another magnetic order lies only 2.0 meV per Cr above the one that is given, and has a gap in r²SCAN+U that is about 0.4 eV narrower.", "Occupations of the d shells' natural orbitals, out of 1 for each spin, with U = 1 eV on Cr: Cr, majority 0.98 × 3, 0.30 × 2 and minority 0.24 × 2, 0.10, 0.09, 0.07."]}, "run_times": {"relaxation_and_ground_state": ["The learned potential PET-OMat, first guess at the structure, which DFT may not use (38 atoms): 10 s on 4 vCPUs (AMD EPYC).", "r²SCAN+U single point, 33 runs (spin-polarised): from 11 s (38 atoms, 3×3×3 k-mesh, light settings) to 1.8 min (38 atoms, 96 k-points) on 16 vCPUs (AMD EPYC), summing to 15 min.", "r²SCAN+U single point (38 atoms, 3×3×3 k-mesh, light settings): 14 s on 4 vCPUs (AMD EPYC).", "r²SCAN+U relaxation, 3 runs (3×3×3 k-mesh, spin-polarised): from 24 s (38 atoms, 6 steps) to 96 s (38 atoms, 7 steps) on 16 vCPUs (AMD EPYC), summing to 2.9 min.", "r²SCAN+U single point with band energies, 3 runs (76 atoms, spin-polarised): from 52 s (8 k-points, bands at 12 k-points) to 2.4 min (48 k-points, bands at 33 k-points) on 16 vCPUs (AMD EPYC), summing to 4.6 min.", "r²SCAN+U+SOC single point with band energies (76 atoms, 8 k-points, bands at 12 k-points): 3.0 min on 16 vCPUs (AMD EPYC).", "Together these used 6.8 vCPU-hours."]}}